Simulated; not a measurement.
{"material": "amorphous SiO₂/largely crystalline HfO₂ with an oxide layer of 75% Lu and 25% W", "family": "dipole layers between amorphous silica and largely crystalline hafnia", "design": {"dopant": "W", "codopant": "Lu", "share": 75}, "added_cations_1e14_per_cm2": {"Lu": 5.44, "W": 1.81}, "method": "Learned potentials made this structure. NEP89 quenched the two films, and PET-MAD relaxed them, and then, with every mass set to 25 u, melted the middle of the stack at 5000 K, held it at 3200 K for 4.5 ps, cooled it to 1400 K in 9 ps and then to 100 K, and relaxed it. r²SCAN at 500 eV (PAW, Γ point, dipole correction) then relaxed it for up to 12 steps, towards 0.12 eV/Å. Atoms tagged 0 stayed where the potentials put them, and those tagged 2 moved as one body. The undoped stacks' and crystalline oxides' values were calculated beforehand in the DFT code, with the same PAW files. A threshold shift is the vacuum step of a blank, which is the same stack with a layer of HfO₂, less this stack's.", "check_against_measurements": "This method missed its check: for six elements, differences between mean shifts were 0.32 V off, where 0.25 was allowed and predicting no change gives 0.44. That supports a large change's direction, and not its size. The other quantities are unchecked. No measured shift was compared for Lu. No measured shift was compared for W.", "limits": "There is no silicon channel, gate metal or fixed charge, and the layer was put at the interface by hand. The potentials have no explicit long-range electrostatics. PET-MAD's energies favour large dipoles more than r²SCAN's do, so it probably exaggerates differences between layers. The slab's free faces can set its gap. The melt's height is fixed by an assumed volume for each oxide, which the added thickness mostly repeats.", "note": "This is one small glass. Its step scatters from glass to glass by 0.6 to 1.2 V, depending on the layer, so only the mean of many is a prediction. A state's shares are as the DFT code divides it among the atoms, and another division would give other shares.", "zero_of_the_shifts": "The blank only adds HfO₂ to HfO₂, which should shift nothing, yet its vacuum step lies 0.26 ± 0.05 V from that of the stack with no layer, for an unknown cause. So the zero of these shifts is unsure by about that much, and those from the blank were mostly more negative than the measured ones. This layer's mean shift is negative from the blank and positive from the stack with no layer, so the calculation doesn't show which way it moves a threshold.", "threshold_shift_of_all_cells_V": {"mean": -0.104, "standard_error": 0.07, "cells": 127, "mean_from_the_stack_with_no_layer": 0.164}, "r2SCAN": {"vacuum_step_hafnia_less_silica_eV": -1.179, "slab_gap_eV": 3.372, "highest_filled_state_shares": {"O": 0.95, "Si": 0.0, "Hf": 0.05, "Lu": 0.0, "W": 0.0}, "lowest_empty_state_shares": {"O": 0.41, "Si": 0.01, "Hf": 0.03, "Lu": 0.03, "W": 0.53}, "threshold_shift_V": -0.111, "largest_force_left_eV_per_angstrom": 0.08, "dopants": {"Lu": {"effective_coordination_number": 4.99, "oxygen_bond_angstrom": 2.194, "share_of_its_oxygens_on_Si": 0.48, "share_of_its_oxygens_on_Hf": 0.35}, "W": {"effective_coordination_number": 4.41, "oxygen_bond_angstrom": 1.824, "share_of_its_oxygens_on_Si": 0.22, "share_of_its_oxygens_on_Hf": 0.33}}, "Si_O_Si_bridges": 43, "oxygens_on_one_Si": 11, "O_O_bonds": 0}, "structure_from_the_learned_potentials": {"cell_angstrom": [10.5, 10.5, 29.0], "elements": "O O O Si O Si Si Si Si O O O Si O O Si O O Si O Si O O Si O Si O Si O Si O O O O O Si O O Si O Si O O O O O O Si O O O O O O O Si O Si Si Si Si O Si O O O O O Si O O O O Hf O Hf Hf O O O O O O O O O Hf Hf O O O Hf O Hf O O O O Hf O Hf O O O Hf O Hf Hf O O O O Hf Hf Hf O Hf Hf O Hf O O O Hf Hf Hf O O O Hf O Hf O O O O O O O O Hf O O O Lu Lu O O W W O O Lu Lu Lu O O O O O O O O O O Lu O", "tags": "10100111100101111100001100001000111111010101001000010001111010110101010022122122122221112121112222212211211121221221111211112212122111212111122211111111111111111111111", "positions_angstrom": [[3.26, 5.512, 9.438], [8.64, 5.703, 7.306], [2.249, 9.815, 8.97], [5.654, 4.928, 6.496], [6.681, 10.021, 8.606], [5.362, 0.349, 8.344], [0.634, 4.746, 11.848], [4.183, 6.514, 10.291], [1.805, 4.936, 9.021], [6.353, 4.644, 7.943], [8.553, 8.902, 7.188], [1.809, 3.979, 12.818], [1.719, 0.686, 8.287], [8.337, 1.94, 13.198], [8.968, 7.782, 13.876], [10.029, 0.689, 10.361], [4.698, 0.982, 9.68], [7.082, 3.606, 11.824], [2.967, 1.622, 5.718], [2.766, 3.223, 5.407], [8.082, 9.222, 8.685], [2.188, 3.916, 7.776], [7.787, 7.782, 9.434], [4.32, 0.906, 11.228], [8.873, 7.211, 5.159], [7.969, 4.474, 8.153], [9.904, 9.843, 5.147], [2.728, 4.519, 6.361], [9.802, 3.882, 12.208], [0.227, 0.651, 5.688], [0.451, 7.987, 6.529], [4.494, 1.259, 5.225], [5.549, 1.039, 12.323], [9.22, 10.067, 9.476], [8.127, 5.09, 9.688], [3.398, 8.776, 8.516], [0.878, 1.28, 9.588], [5.739, 6.128, 10.198], [8.563, 2.838, 5.765], [4.015, 9.897, 11.72], [8.208, 5.837, 5.735], [3.177, 2.006, 11.55], [2.876, 1.287, 7.312], [1.816, 1.541, 13.87], [8.455, 3.114, 7.379], [5.592, 3.574, 5.631], [0.516, 6.31, 12.11], [9.53, 8.482, 5.975], [0.432, 0.506, 7.304], [6.58, 5.996, 5.688], [1.726, 0.815, 5.026], [4.099, 8.044, 9.76], [4.114, 5.325, 6.622], [0.811, 6.047, 8.315], [7.326, 1.817, 5.35], [7.328, 6.449, 10.272], [2.367, 8.311, 13.376], [5.229, 9.776, 12.893], [3.613, 7.298, 13.115], [1.43, 6.865, 7.063], [2.707, 2.589, 12.99], [1.761, 5.754, 5.912], [8.529, 2.912, 11.868], [1.062, 4.341, 10.31], [8.563, 4.352, 5.08], [3.522, 6.412, 11.769], [5.712, 1.647, 7.464], [4.44, 9.684, 7.676], [5.797, 2.002, 5.893], [10.397, 10.459, 11.792], [2.737, 7.598, 7.693], [9.898, 2.016, 5.384], [8.268, 3.033, 22.161], [9.742, 10.032, 23.545], [3.762, 5.053, 16.738], [9.744, 3.032, 23.545], [1.905, 8.282, 22.442], [6.562, 8.286, 20.197], [0.538, 4.78, 23.913], [3.018, 6.532, 22.158], [4.52, 10.149, 14.334], [5.739, 6.534, 21.964], [8.597, 1.283, 23.974], [3.346, 4.782, 23.972], [8.266, 6.535, 22.162], [0.835, 5.496, 15.286], [2.982, 1.124, 18.516], [0.354, 6.969, 16.394], [0.537, 8.282, 23.916], [8.973, 7.137, 19.657], [5.738, 10.032, 21.964], [2.637, 8.373, 18.333], [3.872, 9.738, 19.261], [0.181, 6.332, 19.895], [0.491, 3.031, 21.957], [5.786, 1.282, 23.921], [3.02, 3.032, 22.157], [8.597, 8.284, 23.974], [4.492, 3.031, 23.548], [3.788, 6.809, 19.172], [7.155, 1.283, 22.449], [3.345, 1.283, 23.971], [3.778, 6.35, 14.409], [4.231, 8.31, 16.818], [7.157, 4.783, 22.448], [2.091, 3.03, 18.327], [5.701, 6.343, 19.79], [0.198, 10.262, 19.793], [0.489, 10.031, 21.958], [6.995, 4.82, 20.355], [0.489, 6.532, 21.959], [8.598, 4.785, 23.973], [5.754, 10.192, 19.792], [7.153, 8.283, 22.451], [1.907, 4.78, 22.442], [6.491, 8.425, 15.318], [0.547, 3.038, 19.829], [3.0, 4.931, 18.591], [9.849, 1.547, 19.64], [4.489, 10.032, 23.548], [6.433, 6.654, 17.982], [3.59, 0.49, 16.662], [4.816, 1.623, 19.172], [5.352, 9.878, 16.251], [1.906, 1.282, 22.441], [9.742, 6.532, 23.545], [1.513, 10.203, 18.273], [5.786, 4.781, 23.918], [1.821, 4.837, 20.345], [4.49, 6.531, 23.548], [5.741, 3.031, 21.963], [7.997, 8.15, 18.288], [9.024, 1.956, 10.625], [9.363, 1.869, 15.888], [3.344, 8.282, 23.97], [9.22, 9.6, 18.757], [0.537, 1.283, 23.913], [1.866, 1.276, 20.333], [4.716, 4.408, 19.416], [6.993, 1.229, 20.384], [6.215, 3.015, 19.78], [3.017, 10.032, 22.158], [8.266, 10.033, 22.161], [5.785, 8.282, 23.923], [10.188, 1.065, 13.835], [6.197, 2.737, 13.474], [6.512, 9.783, 17.956], [7.557, 6.873, 11.842], [7.231, 7.656, 13.564], [7.706, 2.35, 16.324], [3.98, 3.136, 13.856], [9.007, 7.366, 16.791], [2.698, 4.697, 14.954], [2.362, 9.914, 15.002], [0.271, 8.38, 12.716], [5.058, 8.049, 12.974], [7.332, 2.819, 18.024], [1.383, 8.25, 20.116], [6.872, 9.474, 12.938], [6.564, 1.12, 15.692], [0.314, 9.709, 14.411], [6.61, 6.15, 14.311], [1.703, 8.4, 16.429], [1.333, 6.428, 18.121], [9.947, 4.564, 19.34], [5.344, 6.596, 16.094], [7.19, 3.685, 15.305]]}, "structure_after_r2SCAN": {"cell_angstrom": [10.5, 10.5, 29.0], "elements": "O O O Si O Si Si Si Si O O O Si O O Si O O Si O Si O O Si O Si O Si O Si O O O O O Si O O Si O Si O O O O O O Si O O O O O O O Si O Si Si Si Si O Si O O O O O Si O O O O Hf O Hf Hf O O O O O O O O O Hf Hf O O O Hf O Hf O O O O Hf O Hf O O O Hf O Hf Hf O O O O Hf Hf Hf O Hf Hf O Hf O O O Hf Hf Hf O O O Hf O Hf O O O O O O O O Hf O O O Lu Lu O O W W O O Lu Lu Lu O O O O O O O O O O Lu O", "tags": "10100111100101111100001100001000111111010101001000010001111010110101010022122122122221112121112222212211211121221221111211112212122111212111122211111111111111111111111", "positions_angstrom": [[3.293, 5.529, 9.43], [8.64, 5.703, 7.306], [2.265, 9.81, 8.955], [5.654, 4.928, 6.496], [6.681, 10.021, 8.606], [5.367, 0.336, 8.318], [0.852, 4.688, 11.886], [4.26, 6.504, 10.266], [1.836, 4.945, 9.018], [6.353, 4.644, 7.943], [8.553, 8.902, 7.188], [2.07, 3.928, 12.793], [1.719, 0.686, 8.287], [8.568, 1.876, 13.255], [9.297, 7.738, 13.75], [10.095, 0.642, 10.37], [4.738, 0.957, 9.663], [7.317, 3.601, 11.925], [2.967, 1.622, 5.718], [2.766, 3.223, 5.407], [8.082, 9.222, 8.685], [2.188, 3.916, 7.776], [7.808, 7.772, 9.393], [4.531, 0.842, 11.236], [8.873, 7.211, 5.159], [7.969, 4.474, 8.153], [9.904, 9.843, 5.147], [2.728, 4.519, 6.361], [10.043, 3.81, 12.299], [0.227, 0.651, 5.688], [0.451, 7.987, 6.529], [4.494, 1.259, 5.225], [5.806, 1.009, 12.264], [9.225, 10.064, 9.488], [8.179, 5.056, 9.675], [3.416, 8.77, 8.503], [0.914, 1.277, 9.588], [5.816, 6.132, 10.167], [8.563, 2.838, 5.765], [4.306, 9.816, 11.711], [8.208, 5.837, 5.735], [3.353, 1.892, 11.576], [2.876, 1.287, 7.312], [2.081, 1.499, 13.909], [8.455, 3.114, 7.379], [5.592, 3.574, 5.631], [0.774, 6.254, 12.137], [9.53, 8.482, 5.975], [0.432, 0.506, 7.304], [6.58, 5.996, 5.688], [1.726, 0.815, 5.026], [4.121, 8.034, 9.742], [4.114, 5.325, 6.622], [0.811, 6.047, 8.315], [7.326, 1.817, 5.35], [7.407, 6.431, 10.232], [2.707, 8.261, 13.407], [5.552, 9.703, 12.842], [3.932, 7.233, 13.125], [1.43, 6.865, 7.063], [2.934, 2.534, 12.99], [1.761, 5.754, 5.912], [8.746, 2.878, 11.95], [1.15, 4.306, 10.316], [8.563, 4.352, 5.08], [3.713, 6.369, 11.783], [5.712, 1.647, 7.464], [4.446, 9.675, 7.645], [5.797, 2.002, 5.893], [10.56, 10.403, 11.769], [2.737, 7.598, 7.693], [9.898, 2.016, 5.384], [8.817, 2.876, 22.108], [10.291, 9.875, 23.493], [4.259, 4.93, 16.691], [10.292, 2.875, 23.493], [2.453, 8.125, 22.39], [7.12, 8.136, 20.138], [1.086, 4.623, 23.861], [3.566, 6.375, 22.105], [4.904, 10.076, 14.313], [6.287, 6.377, 21.911], [9.145, 1.126, 23.922], [3.894, 4.625, 23.919], [8.815, 6.378, 22.109], [1.226, 5.397, 15.268], [3.511, 0.995, 18.495], [0.831, 6.876, 16.387], [1.086, 8.126, 23.864], [9.539, 7.021, 19.565], [6.286, 9.875, 21.912], [3.174, 8.238, 18.286], [4.402, 9.603, 19.223], [0.724, 6.194, 19.856], [1.04, 2.874, 21.905], [6.334, 1.125, 23.868], [3.568, 2.875, 22.105], [9.146, 8.127, 23.922], [5.04, 2.874, 23.495], [4.328, 6.661, 19.137], [7.704, 1.126, 22.397], [3.893, 1.126, 23.918], [4.147, 6.277, 14.403], [4.735, 8.167, 16.813], [7.705, 4.626, 22.395], [2.623, 2.895, 18.274], [6.25, 6.194, 19.729], [0.732, 10.104, 19.745], [1.037, 9.874, 21.906], [7.532, 4.668, 20.304], [1.038, 6.376, 21.906], [9.147, 4.628, 23.921], [6.288, 10.048, 19.737], [7.702, 8.126, 22.398], [2.456, 4.623, 22.39], [6.903, 8.361, 15.226], [1.081, 2.892, 19.777], [3.543, 4.796, 18.564], [10.393, 1.392, 19.637], [5.037, 9.875, 23.496], [6.965, 6.515, 17.919], [4.051, 0.366, 16.627], [5.36, 1.471, 19.122], [5.797, 9.763, 16.221], [2.454, 1.126, 22.389], [10.291, 6.376, 23.493], [2.046, 10.066, 18.237], [6.335, 4.624, 23.866], [2.373, 4.682, 20.298], [5.038, 6.374, 23.496], [6.29, 2.874, 21.911], [8.524, 8.043, 18.225], [9.145, 1.932, 10.68], [9.77, 1.866, 15.82], [3.893, 8.125, 23.917], [9.773, 9.477, 18.663], [1.086, 1.126, 23.861], [2.415, 1.135, 20.29], [5.259, 4.259, 19.348], [7.529, 1.074, 20.334], [6.743, 2.863, 19.753], [3.565, 9.875, 22.106], [8.814, 9.876, 22.109], [6.334, 8.125, 23.87], [10.464, 0.988, 13.824], [6.441, 2.657, 13.526], [7.018, 9.64, 17.893], [7.768, 6.815, 11.768], [7.554, 7.598, 13.492], [8.103, 2.293, 16.266], [4.239, 3.058, 13.824], [9.477, 7.305, 16.677], [3.093, 4.614, 14.964], [2.728, 9.869, 14.995], [0.608, 8.338, 12.694], [5.374, 7.972, 12.939], [7.832, 2.707, 17.984], [1.934, 8.106, 20.085], [7.185, 9.409, 12.814], [6.978, 1.023, 15.681], [0.664, 9.654, 14.398], [6.985, 6.068, 14.238], [2.19, 8.296, 16.389], [1.854, 6.302, 18.076], [10.484, 4.426, 19.327], [5.82, 6.457, 16.059], [7.468, 3.642, 15.324]]}, "run_times": ["melt and quench of 2 cells with the learned potential PET-MAD, 64 runs (167 atoms): 3,317 to 6,830 s each on 4 vCPUs (AMD EPYC).", "r²SCAN relaxation, 128 runs (167 atoms): 148 to 882 s each on 16 vCPUs (AMD EPYC, Intel Xeon).", "HSE06 single point, 4 runs (167 atoms): 535 to 853 s each on 16 vCPUs (AMD EPYC, Intel Xeon)."]}